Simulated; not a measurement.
{"formula": "Y2SiO4(CO3)", "space_group": "P-1", "property": "Seebeck coefficient against doping and temperature", "of": {"carriers": "electrons"}, "method": {"name": "Boltzmann equation at a constant relaxation time, on HSE06's bands with spin–orbit coupling, as our own script fitted them to its levels and r²SCAN's", "program": "The DFT code and BoltzTraP2 26.3.1"}, "notes": ["BoltzTraP2 interpolated the bands from 312 k-points that symmetry leaves distinct, and misses further points near the edges by about 2 meV.", "Each mass is that of one parabolic band with as many electrons and the same conductivity or Seebeck coefficient.", "The values without an axis are for grains of all orientations side by side. In so low a symmetry the axes are the conductivity's principal ones, which are found anew at each doping and temperature.", "While one sign of carrier conducts, the coefficient depends on how the relaxation time changes with energy, and not on its length. The second set of values has scattering in proportion to the density of states, which in doped crystals missed measurements by more, nearly always falling short, and sometimes had the wrong sign.", "Doping only moves the Fermi level in the static crystal's bands, which is crude at 10²¹ per cm³. Phonon drag and polarons are left out, and whether the crystal can be so doped or so heated isn't calculated.", "The remaining notes are on the crystal's structure and ground state.", "The gap in r²SCAN is typically 20 to 30% too narrow, by our tests."], "caution": "Some of these results are doubtful; see the notes after them.", "structure": {"cell": {"a": 6.464, "b": 6.579, "c": 6.654, "alpha": 95.62, "beta": 116.35, "gamma": 92.57}, "sites": [["Y", "2i", 0.2437, 0.3317, 0.3113], ["Y", "2i", 0.2489, 0.0858, 0.7983], ["Si", "2i", 0.2365, 0.842, 0.2587], ["C", "2i", 0.3054, 0.5891, 0.7666], ["O", "2i", 0.0204, 0.2483, 0.9377], ["O", "2i", 0.1567, 0.7159, 0.75], ["O", "2i", 0.1679, 0.0161, 0.4114], ["O", "2i", 0.2348, 0.4031, 0.6653], ["O", "2i", 0.3727, 0.6679, 0.4072], ["O", "2i", 0.3862, 0.9667, 0.1591], ["O", "2i", 0.4774, 0.3538, 0.122]], "relaxed_in": "r²SCAN", "starting_structure": "a measured one from the Crystallography Open Database"}, "values": {"net_doping_per_cm3": [1e+18, 1e+19, 1e+20, 1e+21], "seebeck_coefficient_microvolt_per_K": {"300 K": [-745, -546, -348, -150], "600 K": [-786, -588, -389, -188], "900 K": [-813, -614, -416, -216]}, "seebeck_coefficient_with_scattering_by_density_of_states_microvolt_per_K": {"300 K": [-718, -519, -323, -136], "600 K": [-780, -581, -383, -186], "900 K": [-814, -615, -417, -219]}, "seebeck_coefficient_by_axis_microvolt_per_K": {"best conducting": {"300 K": [-736, -537, -339, -139], "600 K": [-777, -579, -380, -179], "900 K": [-806, -607, -409, -209]}, "second": {"300 K": [-745, -546, -349, -156], "600 K": [-795, -596, -398, -198], "900 K": [-823, -625, -426, -227]}, "third": {"300 K": [-768, -570, -371, -165], "600 K": [-795, -596, -397, -193], "900 K": [-813, -614, -416, -214]}}, "conductivity_over_relaxation_time_1e18_per_ohm_m_s": {"300 K": [0.0076, 0.076, 0.76, 7.2], "600 K": [0.0059, 0.059, 0.59, 5.5], "900 K": [0.0047, 0.047, 0.47, 4.4]}, "conductivity_over_relaxation_time_by_axis_1e18_per_ohm_m_s": {"best conducting": {"300 K": [0.012, 0.12, 1.2, 11], "600 K": [0.0086, 0.086, 0.85, 7.8], "900 K": [0.0066, 0.066, 0.66, 6.1]}, "second": {"300 K": [0.0064, 0.064, 0.63, 6.0], "600 K": [0.0051, 0.051, 0.51, 4.9], "900 K": [0.0043, 0.043, 0.43, 4.1]}, "third": {"300 K": [0.0045, 0.045, 0.46, 4.7], "600 K": [0.004, 0.04, 0.4, 3.8], "900 K": [0.0033, 0.033, 0.33, 3.1]}}, "fermi_level_above_the_conduction_band_bottom_eV": {"300 K": [-0.17, -0.11, -0.05, 0.03], "600 K": [-0.38, -0.26, -0.14, -0.01], "900 K": [-0.61, -0.43, -0.25, -0.06]}, "conductivity_mass_in_electron_masses": {"300 K": [3.7, 3.7, 3.7, 3.9], "600 K": [4.8, 4.8, 4.8, 5.2], "900 K": [5.9, 5.9, 6.0, 6.4]}, "seebeck_mass_in_electron_masses": {"300 K": [7.0, 7.0, 6.9, 6.1], "600 K": [4.8, 4.8, 4.8, 4.3], "900 K": [3.9, 3.9, 3.9, 3.7]}, "highest_power_factor_over_relaxation_time_1e10_W_per_m_K2_s": {"300 K": 17, "600 K": 19, "900 K": 21}, "doping_at_that_power_factor_per_cm3": {"300 K": 7e+20, "600 K": 9e+20, "900 K": 1e+21}, "seebeck_coefficient_at_that_power_factor_microvolt_per_K": {"300 K": -183, "600 K": -194, "900 K": -216}, "gap_of_these_bands_eV": 6.88}, "ground_state": {"method": "r²SCAN", "program": "dft", "energy_above_hull_meV_per_atom": 0, "magnetic_order": "none"}, "notes_on_the_results": {"notes": ["The bands are r²SCAN's, corrected by a fit to HSE06's own levels at 40 k-points. Near the edges the fit misses a point that is left out of it by about 4 meV, on average.", "The bands have a gap of 6.88 eV, against a gap of 5.58 eV in r²SCAN with spin–orbit coupling.", "Within 0.3 eV of their bottom, the conduction bands have minima at the zone-boundary point k = (0, 0.5, −0.5) (one valley) and at a point near k = (0.15, 0.18, 0.2) (2 valleys, 0.16 eV higher). Here k is in the reciprocal axes of the conventional cell. Valleys with a barrier of under 15 meV between them count as one.", "The highest power factor is sought among the dopings of 10¹⁷ to 10²¹ per cm³ that give the coefficient the carriers' own sign, and leave the Fermi level within 0.5 eV of the gap. At 900 K it is still rising at one of those limits."], "on_the_method": {"known_error": "In our only tests with gaps over 1 eV in r²SCAN, on three oxides and TiCoSb, whose gaps reach 2.2 eV, it fell short of all 14 measured coefficients, typically by a third."}}, "run_times": {"this_property": ["r²SCAN+SOC single point with band energies, 6 runs (22 atoms, 48 k-points): from 22 s (bands at 10 k-points) to 62 s (bands at 80 k-points) on 16 vCPUs (AMD EPYC), summing to 4.2 min.", "Gaussian-process model of a hybrid's correction to the bands, 3 runs: 2 to 3 s each on 4 vCPUs (AMD EPYC), summing to 7 s.", "HSE06+SOC single point with band energies, 2 runs (22 atoms, 18 k-points, light settings): 3.5 min (bands at 12 k-points) and 3.9 min (bands at 18 k-points) on 16 vCPUs (AMD EPYC).", "BoltzTraP2, band interpolation and Boltzmann transport (22 atoms, 17 bands, 312 irreducible k-points): 5 s on 4 vCPUs (AMD EPYC).", "BoltzTraP2, band interpolation and search for valleys (22 atoms, 17 bands, 312 irreducible k-points): 3 s on 4 vCPUs (AMD EPYC).", "Together these used 3.1 vCPU-hours."]}}